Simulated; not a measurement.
{"formula": "CoMoF6", "space_group": "R-3", "property": "surface energy and band edges", "of": {"face": "(0 0 0 1)", "terminations": ["3 F, with Mo at 1.17 Å beneath it as cut", "Co, with 3 F at 1.17 Å beneath it as cut"]}, "method": {"name": "r²SCAN+U (U = 2.3 eV on Co and 2.7 eV on Mo) on a slab, with HSE06 for the band edges that are marked so", "program": "dft", "known_error": "Magnets with a gap are untested, and on ten faces of other crystals ionisation energies were on average 0.8 eV too low in r²SCAN and 0.4 eV off in HSE06, and up to 1.7 and 1.1 too low. No slab in those tests had a U."}, "notes": ["The slab was started in the crystal's magnetic order, and no other was tried at the face.", "The band edges are the crystal's own, and leave out the face's states in the gap, which either side may hold.", "The moments are sizes, for each element's outermost atoms, however deep those lie. Each is within a sphere whose radius is about 0.4 of its atom's shortest bond, so a change in that bond at the face changes the value by that alone.", "The cut breaks 13.2 Co–F (2.03 Å) bonds per nm², for the two new faces together.", "The slab's two sides differ, so its energy and stress are their means, and any pair of numbers is in the order of the terminations.", "The slab is bare and stoichiometric. A learned potential (PET-OMat) chose its cut and starting positions, from which r²SCAN+U relaxed it, with its middle held. A reconstruction may have been missed.", "The remaining notes are on the crystal's structure and ground state.", "The gap in r²SCAN+U may be too narrow, but a U on Mo or W can also open a gap in a crystal that is really a metal.", "r²SCAN+U can choose the wrong magnetic order, or give one to a crystal that really has none."], "caution": "Some of these results are doubtful; see the notes after them.", "structure": {"cell": {"a": 5.131, "c": 14.027}, "sites": [["Co", "3a", 0, 0, 0], ["Mo", "3b", 0, 0, 0.5], ["F", "18f", 0.0103, 0.3758, 0.2501]], "relaxed_in": "r²SCAN+U (U = 2.3 eV on Co and 2.7 eV on Mo)", "starting_structure": "a guess, made by putting other elements into another crystal's structure, and relaxing or resizing it with learned potentials", "slab": {"atoms": 40, "thickness_A": 23.4, "surface_cell": {"a": 5.13, "b": 5.13, "gamma": 120.0}}}, "values": {"mean_surface_energy_J_per_m2": 0.59, "ionisation_energy_eV": [7.77, 8.57], "electron_affinity_eV": [6.22, 7.01], "ionisation_energy_hse06_eV": [8.01, 8.81], "electron_affinity_hse06_eV": [5.95, 6.75], "filled_surface_states_above_valence_top_eV": 0.59, "mean_tensile_surface_stress_averaged_over_directions_N_per_m": -1.6, "outer_atoms_move_out_from_slab_middle_A": [{"F": {"least": -0.27, "greatest": -0.07}}, {"Co": -2.21}], "moment_within_spheres_of_topmost_atoms_μB": [{"Mo": 0.49, "Co": 2.65}, {"Mo": 1.65, "Co": 2.56}], "their_moment_within_spheres_in_the_crystal_μB": [{"Mo": 1.12, "Co": 2.65}, {"Mo": 1.12, "Co": 2.65}]}, "ground_state": {"method": "r²SCAN+U", "program": "dft", "energy_above_hull_meV_per_atom": 0, "magnetic_order": "ferrimagnetic", "kind_of_order_is_decided_in_this_method": false}, "notes_on_the_results": {"notes": ["Those differ slightly, which adds to the error of any difference between the runs, and can by itself fail a check.", "Relaxing forms new Co–F bonds of 2.15 Å in place of severed ones.", "It moves Co atoms by up to 2.2 Å, so the values are of a face that has rearranged, and may no longer end as it was cut.", "In HSE06 the crystal and the slab may have their open shells in different states, so its band edges are less sure.", "The crystal itself has a stress across the face that comes to 0.5 N/m, so the surface stress may be off by about as much.", "In the slab's middle, the orbitals that have a U started from the crystal's own filling. Near its faces they went on from a thinner slab's, which had started from that too. The free atoms were slightly shaken. Some or all of the outer Co and Mo ions ended in another filling than the crystal's. The outer ions' other fillings weren't searched, and one may lie lower.", "Another cut of this face, which the learned potential puts about as low or lower, wasn't calculated to the end or failed a check.", "The remaining notes are on the crystal's structure and ground state.", "The magnetic order is undecided, since a last start reached a state below the one that is given, and no other orders were tried there.", "Relaxed from bonds that are long and short in turn from ion to ion, which the starting structure's symmetry forbids, the crystal reaches a state with opposed spins that lies 6.7 meV per Co or Mo atom below the state that is given, with a gap of about 1.7 eV. That shifts atoms by up to 0.05 Å, and the gain includes any tilts or other moves that come with it. So it would distort, and the values are the undistorted crystal's."]}, "run_times": {"this_property": ["The learned potential PET-OMat, first guess at the structure, which DFT may not use (8 atoms): 11 s on 4 vCPUs (AMD EPYC).", "The learned potential PET-OMat, screening and relaxations of candidate slabs, 3 runs (at most 96 atoms): from 1.9 min (1 face) to 6.3 min (14 faces) on 16 vCPUs, summing to 11 min.", "r²SCAN+U relaxation in a fixed cell, 11 runs (spin-polarised): from 19 s (8 atoms, 112 k-points, 5 steps) to 12 min (48 atoms, 8 k-points, cell with vacuum, 9 steps) on 16 vCPUs (Intel Xeon), summing to 32 min.", "r²SCAN+U single point, 5 runs (8 atoms, spin-polarised): from 19 s (112 k-points) to 54 s (288 k-points) on 4 vCPUs (Intel Xeon), summing to 2.5 min.", "r²SCAN+U single point, 11 runs (spin-polarised): from 12 s (16 atoms, 72 k-points) to 2.5 min (40 atoms, 36 k-points, cell with vacuum) on 16 vCPUs (Intel Xeon), summing to 13 min.", "r²SCAN+U single point with band energies, 2 runs (40 atoms, bands at 38 k-points, spin-polarised, cell with vacuum): 2.4 min (36 k-points) and 2.9 min (16 k-points) on 16 vCPUs.", "r²SCAN+U single point with band energies (8 atoms, 4×4×4 k-mesh, bands at 1 k-point, spin-polarised): 9 s on 4 vCPUs (Intel Xeon).", "HSE06 single point (8 atoms, 4×4×4 k-mesh, spin-polarised): 14 s on 16 vCPUs (AMD EPYC).", "HSE06 single point, 2 runs (24 atoms, spin-polarised, cell with vacuum): 27 min (16 k-points) and 28 min (9 k-points) on 16 vCPUs (Intel Xeon).", "r²SCAN+U single point, 2 runs (40 atoms, 16 k-points, spin-polarised, cell with vacuum): 10 to 25 min each on 16 vCPUs (Intel Xeon).", "r²SCAN+U relaxation in a fixed cell, 2 runs (24 atoms, spin-polarised, cell with vacuum): 7.4 min (16 k-points, 8 steps) and 30 min (12 k-points, 12 steps) on 16 vCPUs (Intel Xeon).", "r²SCAN+U relaxation in a fixed cell, with its SCF unconverged (24 atoms, 12 k-points, spin-polarised, cell with vacuum): 3.6 min on 16 vCPUs (Intel Xeon).", "Together these used 51 vCPU-hours.", "These runs were for 5 cuts of its faces together."]}}